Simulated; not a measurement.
{"formula": "HfGeS4", "space_group": "Cmc2_1", "property": "electronic permittivity and Born charges", "method": {"name": "HSE06 perturbation theory, with the ions held, on the structure from r²SCAN+rVV10", "program": "dft", "known_error": "In our tests of HSE06 on 19 crystals without moments, the electronic permittivity was typically 2% from the measured one, and at worst 35% too low."}, "notes": ["The indices and the reflectance, at normal incidence, hold well below the gap and above the vibrations, and the polarisability is by Clausius and Mossotti's relation. A single permittivity is a mean over directions, and the single index and the reflectance follow from the mean electronic permittivity. The principal indices are listed lowest first, and the birefringence is their spread.", "Tensors have x along a and y in the plane of a and b, and a Born tensor is that of the atom at its site's listed position, with a row for each direction of the field. An element's sites are numbered in the structure's order.", "The structure's stability wasn't tested in HSE06.", "The values leave out spin–orbit coupling."], "caution": "Some of these results are doubtful; see the notes after them.", "structure": {"cell": {"a": 3.568, "b": 14.445, "c": 10.061}, "sites": [["Hf", "4a", 0, 0.1504, 0], ["Ge", "4a", 0, 0.2812, 0.2068], ["S", "4a", 0, 0.1166, 0.7383], ["S", "4a", 0, 0.2305, 0.4258], ["S", "4a", 0, 0.4076, 0.668], ["S", "4a", 0, 0.4793, 0.4879]], "relaxed_in": "r²SCAN+rVV10", "starting_structure": "a calculated one from the Open Quantum Materials Database"}, "values": {"electronic_permittivity": 6.54, "refractive_index": 2.56, "principal_refractive_indices": [2.241, 2.675, 2.73], "birefringence": 0.489, "reflectance_below_the_gap": 0.192, "electronic_polarisability_Å3_per_formula_unit": 20.1, "electronic_permittivity_tensor": [[7.45, 0, 0], [0, 5.02, 0], [0, 0, 7.16]], "born_charges_e": [{"site": "Hf", "mean": 3.18, "tensor": [[4.84, 0, 0], [0, 1.53, -0.31], [0, -0.6, 3.17]]}, {"site": "Ge", "mean": 2.32, "tensor": [[3.21, 0, 0], [0, 1.28, 0.31], [0, 0.05, 2.47]]}, {"site": "S1", "mean": -1.72, "tensor": [[-2.61, 0, 0], [0, -0.86, 0.27], [0, 0.47, -1.69]]}, {"site": "S2", "mean": -2.06, "tensor": [[-2.41, 0, 0], [0, -0.97, -0.34], [0, -0.4, -2.78]]}, {"site": "S3", "mean": -0.92, "tensor": [[-1.42, 0, 0], [0, -0.25, -0.41], [0, -0.25, -1.1]]}, {"site": "S4", "mean": -0.8, "tensor": [[-1.6, 0, 0], [0, -0.73, 0.05], [0, -0.26, -0.07]]}]}, "ground_state": {"method": "r²SCAN+rVV10", "program": "dft", "energy_above_hull_meV_per_atom": 84, "magnetic_order": "none"}, "notes_on_the_results": {"notes": ["Those differ slightly, which adds to the error of any difference between the runs, and can by itself fail a check.", "The field's k-mesh was a little too coarse. So HSE06's response is corrected by two thirds of the change that r²SCAN shows from that mesh to a converged one, since HSE06's electronic permittivity changed by about that share in our tests. Uncorrected, the mean electronic permittivity is 6.43.", "Light that passes straight through the layers has indices of 2.675 and 2.730, which differ by 0.055.", "Where the gap without exact exchange is narrow or closed, as it is here, HSE06's electronic permittivity can be far off.", "The remaining notes are on the crystal's structure and ground state.", "At its size, the gap in r²SCAN+rVV10 is typically 20 to 40% too narrow, by our tests, and can be under half the real one."]}, "run_times": {"this_property": ["HSE06 single point (12 atoms, 48 k-points): 55 s on 16 vCPUs (Intel Xeon).", "HSE06 DFPT permittivity and Born charges with their ground state (12 atoms, 48 k-points): 20 min on 32 vCPUs (Intel Xeon).", "r²SCAN DFPT permittivity and Born charges with their ground state (12 atoms, 48 k-points): 2.2 min on 16 vCPUs (Intel Xeon).", "r²SCAN DFPT permittivity and Born charges with their ground state (12 atoms, 120 k-points, further k-points of its own for the field's response): 41 s on 16 vCPUs (AMD EPYC).", "Together these used 12 vCPU-hours."]}}